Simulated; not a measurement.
{"formula": "Y2Ni2GeSi", "space_group": "P-6m2", "property": "relaxed structure and formation energy", "method": {"name": "r²SCAN", "program": "dft", "known_error": "On magnetic metals in our tests, it missed measured formation enthalpies by 0.08 eV per atom and volumes by 2% on average. Its competing phases and elements may have used any of our builds. Put on one zero, their energies agreed within 0.13 meV per atom in nine of ten, but about one magnetic run in fifty ended in another state."}, "notes": ["A learned potential took the relaxation's first steps, and DFT finished it. No distortion of lower symmetry was looked for, except any that an order of spins or orbitals brings, so the crystal may be unstable against one.", "The hull is built from a list of measured and predicted phases of these elements, in the same method. Most of those were relaxed by a learned potential and then loosely by DFT, which in a few left the potential's cell as it was.", "In our tests the cohesive energies of 22 transition metals missed by 0.4 eV per atom on average, and a compound carries its elements' errors in proportion.", "The states at the Fermi level are averaged over about 0.1 eV.", "A label such as Ni1 counts that element's sites, in the structure's order.", "Our list of phases has no other structure of this formula, so none was compared."], "caution": "Some of these results are doubtful; see the notes after them.", "structure": {"cell": {"a": 4.005, "c": 7.95}, "sites": [["Y", "2g", 0, 0, 0.2476], ["Ni", "1c", "1/3", "2/3", 0], ["Ni", "1f", "2/3", "1/3", 0.5], ["Ge", "1d", "1/3", "2/3", 0.5], ["Si", "1e", "2/3", "1/3", 0]], "relaxed_in": "r²SCAN", "before_relaxation": {"source": "a calculated one from the Open Quantum Materials Database", "space_group": "P-6m2", "cell": {"a": 4.128, "c": 7.466}, "sites": [["Y", "2g", 0, 0, 0.2476], ["Ni", "1c", "1/3", "2/3", 0], ["Ni", "1f", "2/3", "1/3", 0.5], ["Ge", "1d", "1/3", "2/3", 0.5], ["Si", "1e", "2/3", "1/3", 0]]}}, "values": {"formation_energy_eV_per_atom": -0.802, "energy_above_hull_meV_per_atom": 33, "cohesive_energy_eV_per_atom": 5.15, "band_gap_eV": 0.0, "states_at_fermi_level_per_eV_per_atom": 0.79, "unenhanced_sommerfeld_coefficient_mJ_per_K2_per_mol_of_atoms": 1.87, "density_g_per_cm3": 5.95, "volume_Å3_per_atom": 18.41, "magnetic_order": "ferromagnetic", "kind_of_order_is_decided_in_this_method": false, "net_moment_μB_per_formula_unit": 0.46, "dimensions_of_bonding": 3, "is_polar": false, "nearest_neighbours_Å": {"Ni–Ge": 2.31, "Ni–Si": 2.31, "Y–Ni": 3.04}, "neighbours": {"Y": "6 Ni (3 at 3.04 and 3 at 3.06 Å), 3 Si at 3.04 Å and 3 Ge at 3.06 Å", "Ni1": "3 Si at 2.31 Å and 6 Y at 3.04 Å", "Ni2": "3 Ge at 2.31 Å and 6 Y at 3.06 Å", "Ge": "3 Ni at 2.31 Å and 6 Y at 3.06 Å", "Si": "3 Ni at 2.31 Å and 6 Y at 3.04 Å"}, "shortest_distances_of_other_pairs_Å": {"Y–Y": 3.94}, "lowest_mixture_of_other_formulas": [{"formula": "Y3NiGe2", "space_group": "Pnma", "share_of_atoms": 0.429, "formation_energy_eV_per_atom": -0.888, "structure_is_from": "the Materials Project"}, {"formula": "YNi2Si2", "space_group": "I4/mmm", "share_of_atoms": 0.357, "formation_energy_eV_per_atom": -0.873, "structure_is_from": "the Materials Project"}, {"formula": "YNi4Si", "space_group": "Cmmm", "share_of_atoms": 0.143, "formation_energy_eV_per_atom": -0.588, "structure_is_from": "the Materials Project"}, {"formula": "YNiGe", "space_group": "Pnma", "share_of_atoms": 0.071, "formation_energy_eV_per_atom": -0.831, "structure_is_from": "the Materials Project"}], "energy_above_that_mixture_meV_per_atom": 33}, "notes_on_the_results": {"notes": ["The formation energy is relative to hcp Y (ferromagnetic in r²SCAN, unlike the real metal; the moments lower that metal by about 40 meV per Y atom), ferromagnetic fcc Ni, diamond Ge and diamond Si.", "The magnetic order is undecided, since the lowest states are too close to rank with confidence. DFT often gives a metal weak moments that the real one lacks, so this one's may not be real."]}, "run_times": {"relaxation_and_ground_state": ["The learned potential PET-OMat, first guess at the structure, which DFT may not use (6 atoms): 12 s on 4 vCPUs (AMD EPYC).", "r²SCAN single point, 10 runs: from 8 s (6 atoms, 405 k-points, light settings) to 62 s (12 atoms, 243 k-points, spin-polarised, light settings) on 4 vCPUs (Intel Xeon), summing to 4.0 min.", "r²SCAN single point, 2 runs (12 atoms, spin-polarised, light settings): 9 s (250 k-points) and 32 s (300 k-points) on 16 vCPUs.", "r²SCAN relaxation (6 atoms, 405 k-points, spin-polarised, 8 steps): 57 s on 4 vCPUs (Intel Xeon).", "r²SCAN relaxation, 2 runs (6 atoms): 6 s (1,008 k-points, 5 steps) and 12 s (405 k-points, spin-polarised, 2 steps) on 16 vCPUs (AMD EPYC).", "r²SCAN single point with band energies (6 atoms, 1,008 k-points, bands at 168 k-points, spin-polarised): 10 s on 16 vCPUs (AMD EPYC).", "Together these used 39 vCPU-minutes."]}}